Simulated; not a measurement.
{"material": "HfO2 with Ba on 6.25% of the cation sites and compensating vacancies on 3.12% of the O sites, stress-free", "series": ["Fluorite oxides with 2 Ba on cation sites and 2 anion vacancies, in a cell of 32 formula units, stress-free: the host changes", "HfO2 with 2 X on cation sites and 2 anion vacancies, in a cell of 32 formula units, stress-free: the element X changes", "HfO2 with n Ba on cation sites and n anion vacancies, in a cell of 32 formula units, stress-free: the number n changes"], "method": "Plane-wave PAW DFT in our DFT code, with static nuclei, in a neutral periodic cell of 32 formula units, Hf30Ba2O62. Structures were searched with the learned potential PET-MAD, which also proposed the steps, and relaxed on r²SCAN+rVV10's forces at the k-point (¼, ¼, ¼). Values in r²SCAN, PBEsol and LDA are each relaxed again in that functional, on its own lattice, and HSE06's are single points on the r²SCAN+rVV10 structures. Energies, gaps and charges are taken on four k-points that include Γ, after a search for lower electronic states, which also tries spin in the main method, and in the others if the gap is narrow. A gap is between the last filled and the first empty level there, a defect's included. The smooth cutoff is centred at 570 eV, or 510 eV in HSE06. The cell's edges are free and its angles held. The polar phase's long axis is a, its polar and spacer layers alternate along b, and its polar axis is c. Space groups are those of the pure oxides. The starting state was tested for a plateau by relaxing its atoms further, towards 0.001 eV/Å, and then its cell if they moved, and any fall of over 0.5 meV per formula unit was kept. The reversed states and any minimum on a route weren't tested so. The cations are in one fixed quasi-random arrangement. Coordinations are Hoppe's effective ones, with their weighted bond lengths. The dopants' and vacancies' sites aren't searched again in the reversed state, so it can differ in energy. Uniform reversal is a climbing elastic band on which the rows of anions along c are held in step, as is the ions' net shift along a and b. The atoms are otherwise free. A barrier is its top over the starting state. That top wasn't tested for a second unstable direction, so a lower way may lie beside it. The polarisation is half the charge that a reversal moves along c, by Berry phases. Those phases, and the images' and the reversed state's energies, are at (¼, ¼, ¼). The steepest slope is the field along c at which the band's own path would run downhill throughout. Nothing is relaxed in a field, so it only estimates the intrinsic coercive field. Real films switch by nuclei and moving walls, at lower fields. The free path holds no atoms, and its barrier depends on the cell's size. It was searched with PET-MAD, on which its way between the saddles rests. The other methods have only the saddle that is highest in the main one.", "known_errors": ["The checks against measurements give mean differences, for r²SCAN+rVV10 unless another method is named. Our marks were set beforehand. A value's is in brackets, and changes between compositions or stresses have to be within 50% of their size, with 80% going the right way.", "The polarisation by the tetragonal route, against spontaneous ones inferred from Y-doped HfO2 films: 12% off on 3 values (mark 20%). This met our marks.", "That polarisation, against √3 times the remanent one of (111) HfO2 films with Ce, Y or Zr: 2.1 times as large on 5 values (mark 20%); the changes are 46% off; 2 of 2 go the right way. This missed our marks. A remanent value counts only the part of a film that is polar and switches.", "The steepest slope of a uniform reversal's energy against its polarisation, on the route where it's least, against the coercive fields along c of (111) HfO2 films with Ce, Y or Zr: 7.7 times as large on 5 values (mark 50%). This missed our marks. Films switch by nuclei and moving walls.", "Barriers have no measured values. Other dopants weren't checked, nor the effects of vacancies or strain.", "VASP's r²SCAN+rVV10 differs by 4% on 22 barriers (of 74 meV per formula unit on average).", "In undoped crystals, on 24 barriers (of 106 meV per formula unit on average), the differences from the RPA are 5% for r²SCAN+rVV10, 7% for r²SCAN, 5% for PBEsol, 9% for LDA and 12% for HSE06.", "The free path is searched twice, the second time harder, and the lower sound one is kept. ", "Our DFT code warns that the Berry phases' mesh is coarse, but 2×2×4 k-points changed 15 polarisations by 0.3% at most.", "Another quasi-random arrangement of the dopants changed 48 uniform barriers by 11% on average, and 37 meV per formula unit at most."], "starting_state": {"r²SCAN+rVV10": {"a_b_c_A": [5.278, 5.013, 5.103], "volume_per_cation_site_A3": 33.76, "by_element": {"Ba": {"coordination": 6.7, "bond_A": 2.599, "bader_charge_e": 1.53}, "Hf": {"coordination": 6.5, "bond_A": 2.125, "bader_charge_e": 2.72}, "O": {"coordination": 3.2, "bond_A": 2.126, "bader_charge_e": -1.36}}, "mean_anion_shifts_from_fluorite_A": {"tetragonal_along_a": 0.354, "polar_along_c": 0.294, "antipolar_along_c": 0.298}}, "gap_eV": {"r²SCAN+rVV10": 4.37, "HSE06": 5.44}}, "uniform_reversal": {"by the tetragonal structure": {"motion": "The threefold oxygens go back through their fluorite sites, and the same layers end polar.", "no_band_to_a_reversed_state": "In r²SCAN+rVV10 the reversed state relaxed to a structure nearer to the tetragonal phase. It ended 0.42 Å rms from the pure tetragonal phase, with 6 atoms over 0.7 Å from its sites, and 26% of the way to the antipolar phase."}, "with the layers changing roles": {"motion": "The spacer layers turn polar as the polar ones turn into spacers. Halfway is the Pbcn structure, or the tetragonal one where the antipolar shift vanishes.", "no_band_to_a_reversed_state": "In r²SCAN+rVV10 the reversed state distorted past our own limits for counting it as that phase, or changed its variant. It ended 0.41 Å rms from the pure polar phase, with 7 atoms over 0.7 Å from its sites, and 48% of the way to the tetragonal phase."}, "across the cation planes": {"motion": "The threefold oxygens go on through a plane of cations, by the Pbcm structure. That moves charge the opposite way to the other two routes.", "barrier_meV_per_formula_unit": {"r²SCAN+rVV10": 139.2, "r²SCAN": 147.6, "PBEsol": 137.7, "LDA": 137.0, "HSE06": 159.7}, "polarisation_uC_per_cm2": {"r²SCAN+rVV10": 61.2, "r²SCAN": 62.9, "PBEsol": 61.6, "LDA": 61.0}, "steepest_slope_as_a_field_there_and_back_MV_per_cm": {"r²SCAN+rVV10": [17.7, 17.8], "r²SCAN": [18.1, 18.2], "PBEsol": [17.7, 17.7], "LDA": [18.5, 18.6]}, "reversed_state's_energy_meV_per_formula_unit": {"r²SCAN+rVV10": 0.0, "r²SCAN": 0.0, "PBEsol": 0.0, "LDA": 0.0}, "r²SCAN+rVV10": {"anions'_mean_travel_against_the_cations_A": 0.647, "effective_charge_of_an_anion_over_that_travel_e": -2.06, "images": {"charge_switched_uC_per_cm2": [0.0, 7.4, 17.3, 29.6, 44.4, 61.2, 76.9, 91.4, 104.2, 114.7, 122.4], "energy_meV_per_formula_unit": [0.0, 9.0, 40.5, 85.1, 124.4, 139.1, 126.4, 90.0, 44.1, 9.6, 0.0], "largest_force_left_eV_per_A": 0.04}}, "top": {"r²SCAN+rVV10": {"a_b_c_A": [5.304, 4.968, 5.052], "volume_per_cation_site_A3": 33.27, "by_element": {"Ba": {"coordination": 7.3, "bond_A": 2.635, "bader_charge_e": 1.53}, "Hf": {"coordination": 6.1, "bond_A": 2.112, "bader_charge_e": 2.71}, "O": {"coordination": 3.0, "bond_A": 2.106, "bader_charge_e": -1.36}}, "mean_anion_shifts_from_fluorite_A": {"tetragonal_along_a": 0.344, "polar_along_c": 0.611, "antipolar_along_c": 0.611}}, "gap_eV": {"r²SCAN+rVV10": 4.08, "HSE06": 5.13}}}}, "lowest_free_path_found": {"search": "PET-MAD relaxed 2 paths, towards 1 reversed state. The one that was kept, by its r²SCAN+rVV10 top, began as the route across the cation planes, taken by single rows of oxygen. It has 8 high summits in PET-MAD, of which r²SCAN+rVV10 refined 2.", "barrier_meV_per_formula_unit": {"r²SCAN+rVV10": 23.8, "r²SCAN": 28.7, "PBEsol": 25.0, "LDA": 23.2, "HSE06": 33.1}, "PET-MAD": {"deepest_well_on_the_way_under_both_polar_states_meV_per_formula_unit": 20}, "r²SCAN+rVV10": {"barrier_eV_per_cell": 0.76, "barrier_over_the_lowest_uniform_one": 0.17, "rows_of_oxygen_at_the_top": {"under a fifth of the way": 4, "on their way": 2, "over four fifths of the way": 2}}, "top": {"r²SCAN+rVV10": {"a_b_c_A": [5.261, 4.981, 5.107], "volume_per_cation_site_A3": 33.46, "by_element": {"Ba": {"coordination": 7.2, "bond_A": 2.621, "bader_charge_e": 1.53}, "Hf": {"coordination": 6.5, "bond_A": 2.125, "bader_charge_e": 2.71}, "O": {"coordination": 3.2, "bond_A": 2.125, "bader_charge_e": -1.36}}, "mean_anion_shifts_from_fluorite_A": {"tetragonal_along_a": 0.344, "polar_along_c": 0.497, "antipolar_along_c": 0.501}}, "gap_eV": {"r²SCAN+rVV10": 4.49, "HSE06": 5.58}}}, "changes": {"from": "HfO2, stress-free", "the barrier to uniform reversal across the cation planes, in meV per formula unit": {"r²SCAN+rVV10": -28.5, "r²SCAN": -34.4, "PBEsol": -32.8, "LDA": -29.2, "HSE06": -40.4, "methods_agree_on_the_sign": "yes"}, "the barrier on the lowest free path found, in meV per formula unit": {"r²SCAN+rVV10": -37.1, "r²SCAN": -36.7, "PBEsol": -35.0, "LDA": -36.5, "methods_agree_on_the_sign": "yes"}, "the polarisation that reverses across the cation planes, in μC/cm²": {"r²SCAN+rVV10": -7.0, "r²SCAN": -6.4, "PBEsol": -6.1, "LDA": -6.4, "methods_agree_on_the_sign": "yes"}}, "r²SCAN+rVV10_structure_at_the_top_across_the_cation_planes": {"cell_A": [[10.607, 0.0, 0.0], [0.0, 9.936, 0.0], [0.0, 0.0, 10.103]], "fractional_positions": {"Ba": "0.9947 0.9703 0.9832; 0.2551 0.4703 0.2250", "Hf": "0.0182 0.0073 0.4817; 0.9799 0.2448 0.2463; 0.9813 0.2424 0.7268; 0.0137 0.5240 0.9704; 0.0210 0.5081 0.4753; 0.9956 0.7334 0.2387; 0.9836 0.7366 0.7097; 0.2362 0.0240 0.2377; 0.2289 0.0081 0.7330; 0.2543 0.2335 0.9694; 0.2663 0.2366 0.4985; 0.2317 0.5073 0.7266; 0.2700 0.7449 0.9620; 0.2686 0.7425 0.4815; 0.5126 0.0185 0.9773; 0.5218 0.0104 0.4789; 0.4983 0.2406 0.2305; 0.4888 0.2325 0.7223; 0.5098 0.5187 0.9867; 0.5130 0.5184 0.4811; 0.4832 0.7450 0.2363; 0.4820 0.7490 0.7300; 0.7400 0.0186 0.2214; 0.7369 0.0182 0.7272; 0.7666 0.2450 0.9719; 0.7679 0.2491 0.4783; 0.7373 0.5185 0.2310; 0.7281 0.5104 0.7293; 0.7517 0.7406 0.9778; 0.7611 0.7325 0.4859", "O": "0.1367 0.1790 0.1167; 0.1314 0.1618 0.3597; 0.1206 0.1472 0.6052; 0.1245 0.1584 0.8442; 0.0306 0.4343 0.2549; 0.1924 0.4203 0.4907; 0.0517 0.4297 0.7167; 0.1867 0.4246 0.9479; 0.1132 0.6789 0.0915; 0.1254 0.6583 0.3640; 0.1294 0.6472 0.6030; 0.1185 0.6619 0.8486; 0.0632 0.9245 0.2602; 0.1982 0.9296 0.4916; 0.0574 0.9204 0.7174; 0.2193 0.9343 0.9532; 0.3768 0.1041 0.1057; 0.3748 0.1150 0.3520; 0.3801 0.0964 0.6028; 0.3792 0.1139 0.8520; 0.4329 0.3384 0.4408; 0.3115 0.3233 0.7059; 0.4171 0.3444 0.0354; 0.3850 0.6359 0.0965; 0.3889 0.6181 0.3619; 0.3753 0.5992 0.6067; 0.3734 0.5936 0.8529; 0.3154 0.8440 0.2495; 0.4472 0.8298 0.4958; 0.3029 0.8210 0.7282; 0.4520 0.8334 0.9427; 0.6252 0.1571 0.1052; 0.6284 0.1516 0.3546; 0.6255 0.1546 0.5996; 0.6191 0.1548 0.8556; 0.5554 0.4340 0.2266; 0.6880 0.4307 0.4911; 0.5524 0.4204 0.7275; 0.6847 0.4272 0.9736; 0.6248 0.6570 0.1030; 0.6308 0.6548 0.3526; 0.6244 0.6547 0.6086; 0.6214 0.6517 0.8536; 0.5652 0.9273 0.2344; 0.6974 0.9204 0.4807; 0.5619 0.9307 0.7170; 0.6944 0.9341 0.9816; 0.8649 0.1360 0.1118; 0.8764 0.0935 0.3553; 0.8746 0.0991 0.6016; 0.8610 0.1182 0.8462; 0.7978 0.3334 0.2658; 0.9470 0.3210 0.4801; 0.8027 0.3298 0.7121; 0.9345 0.3439 0.9586; 0.8730 0.6039 0.1025; 0.8707 0.6139 0.3562; 0.8698 0.5965 0.6055; 0.8750 0.6149 0.8561; 0.8329 0.8444 0.1723; 0.9384 0.8233 0.5023; 0.8172 0.8385 0.7679"}}, "run_times": ["tighter r²SCAN+rVV10 relaxations of the phases in our DFT code, 14 runs (94 atoms): 53 to 144 s each on 8 vCPUs (AMD EPYC, Intel Xeon).", "one route's r²SCAN+rVV10 relaxations and elastic bands in our DFT code, with starts and steps from PET-MAD, 3 runs (94 atoms): 324 to 963 s each on 4 vCPUs (AMD EPYC).", "a search for paths with PET-MAD, and its r²SCAN+rVV10 saddles in our DFT code (94 atoms): 609 s on 8 vCPUs (AMD EPYC).", "a search for paths with PET-MAD, and its r²SCAN+rVV10 saddles in our DFT code (94 atoms): 640 s on 16 vCPUs (AMD EPYC).", "r²SCAN+rVV10 single points in our DFT code, with a search for lower electronic states and Bader charges (94 atoms): 1,210 s on 8 vCPUs (AMD EPYC).", "the phases, bands and saddle relaxed again in r²SCAN, in our DFT code, with steps from PET-MAD (94 atoms): 1,031 s on 4 vCPUs (AMD EPYC).", "tighter r²SCAN relaxations of the phases in our DFT code (94 atoms): 659 s on 8 vCPUs (Intel Xeon).", "r²SCAN single points in our DFT code, with a search for lower electronic states (94 atoms): 474 s on 8 vCPUs (AMD EPYC).", "the phases, bands and saddle relaxed again in PBEsol, in our DFT code, with steps from PET-MAD (94 atoms): 933 s on 4 vCPUs (AMD EPYC).", "tighter PBEsol relaxations of the phases in our DFT code (94 atoms): 194 s on 8 vCPUs (AMD EPYC).", "PBEsol single points in our DFT code, with a search for lower electronic states (94 atoms): 110 s on 8 vCPUs (AMD EPYC).", "the phases, bands and saddle relaxed again in LDA, in our DFT code, with steps from PET-MAD (94 atoms): 1,047 s on 4 vCPUs (AMD EPYC).", "tighter LDA relaxations of the phases in our DFT code (94 atoms): 307 s on 8 vCPUs (AMD EPYC).", "LDA single points in our DFT code, with a search for lower electronic states (94 atoms): 108 s on 8 vCPUs (AMD EPYC).", "HSE06 single points in our DFT code, with a search for lower electronic states (94 atoms): 68 s on one H200.", "r²SCAN+rVV10 single points in our DFT code, with a search for lower electronic states and Berry phases (94 atoms): 563 s on 8 vCPUs (AMD EPYC).", "r²SCAN single points in our DFT code, with a search for lower electronic states and Berry phases (94 atoms): 457 s on 8 vCPUs (AMD EPYC).", "PBEsol single points in our DFT code, with a search for lower electronic states and Berry phases (94 atoms): 188 s on 8 vCPUs (AMD EPYC).", "LDA single points in our DFT code, with a search for lower electronic states and Berry phases (94 atoms): 127 s on 8 vCPUs (AMD EPYC).", "r²SCAN+rVV10 single points in our DFT code, with a search for lower electronic states, 2 runs (94 atoms): 222 to 233 s each on 8 vCPUs (AMD EPYC)."]}